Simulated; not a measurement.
{"formula": "Ba4AsO", "space_group": "Cm", "property": "altermagnetism and spin splitting", "method": {"name": "r²SCAN+rVV10", "program": "dft", "known_error": "Its classing of a given order agreed with a second analysis for all 137 antiferromagnets in our tests, so it is as sure as the calculated order and structure."}, "notes": ["These values belong to the calculated collinear order, which may well not be the real one, and another order would have others.", "The remaining notes are on the crystal's structure and ground state.", "r²SCAN+rVV10 can give a metal moments that are too large, or that the real one lacks, and can choose the wrong order."], "structure": {"cell": {"a": 17.916, "b": 4.649, "c": 6.428, "beta": 90.56}, "sites": [["Ba", "2a", 0, 0, 0], ["Ba", "2a", 0.1316, 0, 0.5209], ["Ba", "2a", 0.3746, 0, 0.4903], ["Ba", "2a", 0.7022, 0, 0.9877], ["As", "2a", 0.755, 0, 0.4833], ["O", "2a", 0.1308, 0, 0.918]], "relaxed_in": "r²SCAN+rVV10", "starting_structure": "a calculated one from the Alexandria database"}, "values": {"is_altermagnet": false}, "ground_state": {"method": "r²SCAN+rVV10", "program": "dft", "energy_above_hull_meV_per_atom": 91, "magnetic_order": "antiferromagnetic"}, "notes_on_the_results": {"notes": ["In the calculated order, spins are parallel out to 7.93 Å, and opposed in all of the Ba3–Ba3 pairs at 9.25 Å and in none at 9.30 Å. An element's sites are numbered as they come in the structure. The real crystal's pattern can be another.", "It isn't an altermagnet, since a translation takes one spin's atoms to the other's, which makes the two spins' bands the same at every k-point. None of the orders that were searched is one."]}}